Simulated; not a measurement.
{"formula": "CdZnTe2", "space_group": "P3m1", "property": "self-trapping of a carrier as a small polaron", "of": {"carrier": "electron"}, "method": {"name": "r²SCAN+rVV10 supercell at one k-point, searched from several distortions in PBEsol, with the carrier's self-interaction avoided by taking its energy from an orbital of the distorted, neutral cell and its forces from a run with a twentieth of it", "program": "VASP 6.6.1, with our DFT code for the permittivities", "known_error": "In 34 cases in oxides and halides, of which only three were free holes, it agreed with measurement on whether a carrier traps itself."}, "notes": ["A starting distortion around a single atom was calculated for Zn and Cd, and for no other element.", "The values leave out spin–orbit coupling.", "The remaining notes are on the crystal's structure and ground state.", "The gap in r²SCAN+rVV10 is typically 20 to 30% too narrow, by our tests.", "With spin–orbit coupling a gap in r²SCAN+rVV10 is usually too narrow, so it needn't be nearer the real one than the gap without."], "structure": {"cell": {"a": 4.434, "c": 7.355}, "sites": [["Cd", "1a", 0, 0, 0], ["Zn", "1b", "1/3", "2/3", 0.4924], ["Te", "1a", 0, 0, 0.3819], ["Te", "1b", "1/3", "2/3", 0.8508]], "relaxed_in": "r²SCAN+rVV10", "starting_structure": "a calculated one from the Alexandria database"}, "values": {"trapping_energy_eV": 0.0}, "ground_state": {"method": "r²SCAN+rVV10", "program": "our DFT code", "energy_above_hull_meV_per_atom": 25, "magnetic_order": "none"}, "notes_on_the_results": {"notes": ["The supercell has 48 atoms, and its images lie 11.5 Å apart. In that cell, at one mean-value k-point, away from Γ, VASP relaxed two starting distortions with PBEsol, in which none bound the electron, and then the likeliest of them with r²SCAN+rVV10. In r²SCAN+rVV10, at that k-point, the undistorted cell's lowest empty orbital is 51% on Te, 39% on Zn and 11% on Cd, counting only what lies within spheres about the atoms, which would miss much of it if it is s-like.", "No self-trapped electron was found. From the likeliest starting structure it spread too far to count as localised in both functionals, even when the forces that it exerts on the atoms were artificially increased. So the trapping energy is given as 0. A large polaron, wider than the cell, isn't ruled out.", "The remaining notes are on the crystal's structure and ground state.", "Another structure of this formula, one from the Materials Project in space group I-42d, lies 22 meV per atom below the crystal."]}, "run_times": {"this_property": ["Our DFT code, r²SCAN single point, 2 runs (4 atoms): 3 s (75 k-points) and 6 s (375 k-points) on 4 vCPUs (AMD EPYC).", "Our DFT code, r²SCAN single point with band energies, 2 runs (4 atoms, 75 k-points): 4 s (bands at 7 k-points) and 7 s (bands at 68 k-points) on 4 vCPUs (AMD EPYC).", "Our DFT code, r²SCAN DFPT Γ-point phonons, permittivity and Born charges with their ground state (4 atoms, 240 k-points, 756-point k-mesh for the density and further k-points of its own for the field's response): 38 s on 16 vCPUs (AMD EPYC).", "pydefect, finite-size charge corrections: 2 s on 4 vCPUs (AMD EPYC)."]}}